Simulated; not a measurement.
{"formula": "Bi2FeInO6", "space_group": "R3", "property": "magnetic ordering temperature, exchange couplings and magnons", "method": {"name": "r²SCAN+U (U = 2.5 eV on Fe) fit to collinear orders' energies, with a classical Monte Carlo", "program": "The DFT code and UppASD 6.0.2", "known_error": "On oxides and fluorides with a U it was mostly too low, and came within a quarter of the measured ordering temperature for 7 of 9 in our first test but only 1 of 11 in a second, where it gave 0.1 to 2 times the measured one, and it was far too high for a ferromagnetic iodide."}, "notes": ["The couplings are from the energies of collinear orders, with the relaxed crystal held. 12 runs were made, in cells of up to 40 atoms. The k-meshes have 16 to 36 points.", "The Curie–Weiss temperature is much rougher than an ordering temperature, and can have the wrong sign where couplings compete.", "A coupling's neighbours are the number of such pairs that an atom of its first site has, on average.", "With the same couplings, quantum spins S would have mean-field and Curie–Weiss temperatures (S + 1)/S times as large as these classical ones.", "With a U the couplings and magnons may still be too strong. Classical spins order too low, which can hide that in the temperature.", "The values leave out spin–orbit coupling.", "The remaining notes are on the crystal's structure and ground state.", "In our tests on oxides, the gap in r²SCAN with a U missed measured ones by 0.5 eV on average, and was about as often too wide as too narrow.", "r²SCAN+U can choose the wrong magnetic order, or give one to a crystal that really has none."], "caution": "Some of these results are doubtful; see the notes after them.", "values": {"neel_temperature_K": 10, "mean_field_temperature_K": 29, "curie_weiss_temperature_K": -79, "model_keeps_the_order": true, "magnon_bandwidth_meV": 5.7, "fastest_magnon_speed_km_per_s": 3.5, "mean_spins_with_what_they_induce_μB": {"Fe": 5.0}, "chief_couplings": [{"pair": "Fe–Fe", "distance_Å": 5.73, "neighbours": 6, "spins": "67% opposed", "J_meV": -1.98}, {"pair": "Fe–Fe", "distance_Å": 5.8, "neighbours": 6, "spins": "67% opposed", "J_meV": -1.48}, {"pair": "Fe–Fe", "distance_Å": 8.15, "neighbours": 6, "spins": "parallel", "J_meV": 0.07}]}, "structure": {"cell": {"a": 5.732, "c": 14.276}, "sites": [["Bi", "3a", 0, 0, 0], ["Bi", "3a", 0, 0, 0.4986], ["Fe", "3a", 0, 0, 0.2174], ["In", "3a", 0, 0, 0.7186], ["O", "9b", 0.0976, 0.3484, 0.2776], ["O", "9b", 0.0997, 0.7285, 0.7812]], "relaxed_in": "r²SCAN+U (U = 2.5 eV on Fe)", "starting_structure": "a calculated one from the Alexandria database"}, "ground_state": {"method": "r²SCAN+U", "program": "dft", "energy_above_hull_meV_per_atom": 38, "magnetic_order": "antiferromagnetic"}, "notes_on_the_results": {"notes": ["They are fitted to E = −Σ J e·e over pairs of unit vectors, so a positive J favours parallel spins. There are 3 couplings, out to 8.2 Å, which take in those of longer bonds. The fit misses the energies by 0.02 meV per spin, where those energies span 14 meV per spin.", "All of one atom's couplings add up to: Fe +7.35 meV. In such a sum each counts as positive where it favours this order. In the model, parallel spins lie 14 meV per spin above this order, with the structure held.", "Cooled in UppASD, the model ends in a spiral or canted state, 0.01 meV per spin below this order. That gain is only 0.3% of the cooled state's energy. In that state the Fe–Fe pairs at 5.73 Å that are parallel in this order have a mean cosine of +0.77, and the Fe–Fe pairs at 5.73 Å that are opposed in this order have a mean cosine of −0.94. That is so near to this order that it counts as the same.", "Couplings that oppose this order cancel 49% of those that favour it. The Monte Carlo's figure is sensitive to errors in that share.", "The magnons are from linear spin-wave theory without anisotropy. The long waves' speed in the slowest direction couldn't be settled."]}, "run_times": {"this_property": ["r²SCAN+U single point, 10 runs (spin-polarised): from 12 s (20 atoms, 32 k-points) to 34 s (40 atoms, 3×3×3 k-mesh) on 16 vCPUs (AMD EPYC), summing to 3.5 min.", "r²SCAN+U single point, 2 runs (20 atoms, 32 k-points, spin-polarised): 16 to 18 s each on 4 vCPUs (AMD EPYC).", "UppASD, classical Heisenberg Monte Carlo temperature scan with the model's ground state and spin waves (2 spins and 18 couplings per cell, supercells of some thousands of spins): 22 s on 16 vCPUs (Intel Xeon).", "Together these used 64 vCPU-minutes."]}}